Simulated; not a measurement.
{"material": "amorphous Zn₃₂Al₃₁In₂₈Sn₉ oxide", "nominal_atomic_percent": {"Al": 13.0, "In": 11.74, "O": 58.07, "Sn": 3.77, "Zn": 13.42}, "how_its_cells_were_made": "The learned potential PET-MAD-S 1.6 cooled 6 melts of about 99 atoms (starting temperature 3100 to 3700 K) at 69 to 81 K/ps, with its pressure corrected to DFT's, to 45% of their starting temperature, and then to 300 K in a few ps. VASP, in r²SCAN+rVV10 without spin, then relaxed each glass's atoms and volume at 0 K. Springs kept the hot anions from pairing. So fast a quench leaves more disorder than a real glass has, and the composition may really crystallise or unmix.", "cells": 6, "density": {"method": "The volume that VASP's r²SCAN+rVV10 gave after the learned potential's quench.", "known_error": "It was 4% from the measured density (root mean square) in 45 oxide glasses and dense films.", "g_per_cm3": 5.28}, "thermal_conductivity": {"method": "Calculated by the harmonic theory of Allen and Feldman, in r²SCAN+rVV10 without spin, by our plane-wave PAW DFT code. That relaxed each cell's atoms again at its volume, to 0.003 eV/Å, and found its force constants by perturbation theory, at 500 eV and Γ. They were interpolated to 4×4×4 wavevectors, with the long-ranged forces of the Born charges. A mode's diffusivity sums its couplings to the others by the heat flux, and we gave that sum's delta function a Gaussian's standard deviation of 1.2 meV, which is four spacings of the lower half of the modes. The modes have Bose–Einstein statistics, and the structure is frozen at every temperature. Anharmonicity, the long free paths of sound waves, any electrons' heat and a film's interfaces are left out.", "known_error": "It usually reads low, and it failed its check on films. For about 55 bulk oxide glasses at room temperature, it gave a median 0.8 of the measured value, and 0.65 to 1.1 for eight in ten. About a quarter of those were measured as diffusivities, which we multiplied by our own heat capacities. For 19 oxide and nitride films the median was 0.8 too, but that range was 0.5 to 1.6, and it predicted the changes between one laboratory's films no better than assuming none. In–Zn and In–Ga–Zn oxides read 0.45 to 0.75, and no oxide of Hf or Zr could be checked. Other temperatures are nearly unchecked, and the cold values can be much lower still, as Si₃N₄'s was at 100 K.", "numerical_tests": "In tests on three to fourteen oxide cells each, other k-points, a higher cutoff or HSE06 moved the value at 300 K by under 2%. Twice the atoms moved Al₂O₃'s by 2%, and SiO₂'s by −1 ± 8%. VASP's force constants, with our own sum, agreed within 3% in two cells.", "at_300_k_w_per_m_k": 0.744, "its_standard_error_over_the_cells": 0.01, "by_cell_at_300_k_w_per_m_k": {"1": 0.741, "2": 0.738, "3": 0.78, "4": 0.751, "5": 0.687, "6": 0.769}, "thermal_diffusivity_at_300_k_mm2_per_s": 0.3, "by_temperature_w_per_m_k": {"100 K": 0.399, "150 K": 0.534, "200 K": 0.629, "250 K": 0.697, "300 K": 0.744, "400 K": 0.804, "500 K": 0.837, "600 K": 0.857}}, "minimum_thermal_conductivity": {"method": "Cahill and Pohl's formula, for comparison, with the speeds of sound from Voigt's averages of VASP's r²SCAN+rVV10 elastic constants. For those a learned potential proposed how the ions follow a strain.", "known_error": "For about 75 oxides and nitrides, the value at 300 K was a median 1.0 times the measured one, and 0.7 to 1.6 for eight in ten. Such cells' Young's moduli average about a fifth under the measured ones, so the speeds are probably a tenth low.", "longitudinal_and_transverse_speeds_km_per_s": [5.48, 2.78], "at_300_k_w_per_m_k": 1.0, "at_high_temperature_w_per_m_k": 1.1}, "thermodynamics": {"method": "Our harmonic sums over the same r²SCAN+rVV10 modes of our DFT code, at constant volume.", "known_error": "They weren't checked against measurements. They leave out anharmonicity, expansion, the glass transition and the configurational entropy.", "heat_capacity_j_per_g_k": {"100 K": 0.197, "150 K": 0.292, "200 K": 0.368, "250 K": 0.426, "300 K": 0.469, "400 K": 0.526, "500 K": 0.558, "600 K": 0.578}, "vibrational_entropy_at_300_k_j_per_k_and_mole_of_atoms": 19.8, "zero_point_energy_mev_per_atom": 70.3}, "vibrations": {"method": "Our sums over the same harmonic r²SCAN+rVV10 modes and Allen–Feldman diffusivities of our DFT code, with the cells pooled. A participation ratio is 1 where all atoms share a mode's energy equally.", "known_error": "They weren't checked against measurements. In four cells of various glasses, VASP's wavenumbers agreed within about 5 cm⁻¹ (root mean square). So small a cell describes the lowest band poorly, and overstates a localised mode's participation ratio.", "columns": ["per cent of the modes", "their mean diffusivity in mm²/s", "per cent of the conductivity at 300 K", "their mean participation ratio at Γ", "per cent of the infrared intensity at Γ, by the Born charges of every cell"], "by_wavenumber_per_cm": {"0 to 50": [1.6, 0.827, 6.0, 0.17, 0.2], "50 to 100": [8.0, 0.451, 16.1, 0.23, 1.1], "100 to 150": [10.4, 0.387, 17.6, 0.29, 1.9], "150 to 200": [9.1, 0.357, 13.7, 0.35, 3.5], "200 to 250": [7.5, 0.295, 9.1, 0.38, 3.9], "250 to 300": [6.4, 0.245, 6.1, 0.37, 5.2], "300 to 350": [6.9, 0.234, 6.0, 0.33, 6.3], "350 to 400": [6.6, 0.228, 5.1, 0.33, 7.9], "400 to 450": [6.4, 0.228, 4.7, 0.31, 9.2], "450 to 500": [6.1, 0.247, 4.5, 0.29, 10.8], "500 to 550": [5.8, 0.239, 3.8, 0.26, 8.9], "550 to 600": [5.3, 0.191, 2.5, 0.21, 7.7], "600 to 650": [5.0, 0.172, 1.9, 0.19, 7.4], "650 to 700": [3.8, 0.132, 1.0, 0.14, 5.5], "700 to 750": [3.6, 0.131, 0.8, 0.12, 6.4], "750 to 800": [3.0, 0.136, 0.6, 0.12, 5.5], "800 to 850": [2.4, 0.126, 0.4, 0.08, 4.7], "850 to 900": [1.6, 0.092, 0.2, 0.05, 2.9], "900 to 950": [0.5, 0.076, 0.0, 0.03, 0.9]}}, "dielectric_response": {"method": "Perturbation theory in r²SCAN+rVV10 by our DFT code, on a shifted 2×2×2 mesh, with the ions' part from the harmonic modes at Γ. One soft mode can dominate that part in a cell, so these are medians over every cell.", "known_error": "These weren't themselves checked against measurements. In 356 oxide cells both constants were a median 2% above those of a method in VASP, whose static constant erred by about 25% against measured oxides. That one was 1.6 to 1.8 times too high for five of nine films with much La or Zr, and only 0.4 to 0.6 of the four highest measured constants, those of Nb₂O₅, SrTa₂O₆, LaLuO₃ and a bismuth borate.", "electronic_dielectric_constant": 3.72, "static_dielectric_constant": 12.6, "mean_born_charges_e": {"Al": 2.76, "In": 3.18, "O": -1.99, "Sn": 3.84, "Zn": 2.09}}, "run_times": ["r²SCAN+rVV10 relaxation, perturbation theory with a field and Allen–Feldman sums in our DFT code, 6 runs (98 to 102 atoms): 499 to 608 s each on 16 vCPUs (AMD EPYC)."]}